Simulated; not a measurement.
{"step": "Si2H6* + F* → SiH3SiH2* + HF*", "face": "tetragonal MoSi₂(110)", "about": "Part of a network of reactions for the thermal atomic layer deposition of MoSi2 on itself. The slab was cut from the crystal at rev-vdW-DF2's lattice (a = 3.215, c = 7.867 Å), and is 6.8 Å thick, with its lowest 50% of atoms held and Mo and Si outermost. In rev-vdW-DF2 its surface energy is 8% above that of the lowest face that was tried, (112), at chemical potentials midway between those of the film's equilibria with its two neighbouring solids. In rev-vdW-DF2's tests of this slab with Cl, CO and an adatom, a finer k-mesh than the energies' moved an energy of adsorption by up to 0.005 eV (0.2%), a wider cell (where the site was the same) by 0.007 eV (0.3%), and more held layers by 0.04 eV (2.1%), where the percentages are of those energies' mean size. The film is taken to be this form of the crystal, though it may grow in another, or be amorphous.", "method": "Plane-wave PAW DFT in our DFT code. rev-vdW-DF2 made the structures and vibrations, from starts that learned potentials proposed, and r²SCAN+rVV10, optB88-vdW and RPBE are single points on those structures. optB88-vdW is close kin to rev-vdW-DF2, so their agreement shows little, and RPBE has no dispersion, so it binds large fragments too weakly. A star marks what is adsorbed. Each fragment is alone in its cell on a clean face, where a film that grows is crowded and rough. Energies are electronic, with no zero-point energy unless they say so. The slab is Mo28Si56, with its lowest 42 atoms held, in a cell of 1.25 nm² by 22.5 Å, with a dipole correction. Its k-mesh is 2×2 shifted for structures and 3×3 for energies, which are extrapolated from a Gaussian smearing of 0.2 eV. Each energy had a search for lower electronic states. rev-vdW-DF2's also tested for a magnet, and the other methods have spin only where it found one. Wavenumbers are with the slab held still, so by the reduced mass the stretch of a bond to one of its atoms is too low, by up to about half where that atom is much the lighter. Reactants and products are each at their lowest found, and apart, from runs that aren't among those timed here. For a metal complex that any cycle doses, a whole silane, H2, O2, O3 and N2O, that is only among the forms in which it lands from the gas. Atoms count as bonded within 1.22 times the sum of their covalent radii plus 0.1 Å, and hollows of different stacking aren't told apart.", "search": "The learned potential PET-MAD began 18 scans and 40 guesses with the bonds half made, and refined the lowest, which it also tried at 24 other places. Another learned potential climbed from 32 copies of the lowest tops. DFT tried 4 of the lowest paths, and a lower one may exist. Moves between sites and conformers are taken to be faster than the step. One calculator jumped between all these structures, which is the likely cause of any warning on its trajectory's energy.", "known_errors": ["Against 15 barriers of small molecules on Ru, Rh, Ir and NiAl, derived from measurements (three are those of functionals that match molecular beams, one of them RPBE), the mean absolute error was 0.41 eV (46% of the mean size) in rev-vdW-DF2, 0.50 (55%) in r²SCAN+rVV10, 0.35 (39%) in optB88-vdW and 0.16 (18%) in RPBE. On average rev-vdW-DF2 put the 7 from the gas 0.56 eV (77%) too low, the 5 splittings on the surface 0.29 eV (31%) too low and the 3 recombinations 0.28 eV (22%) too high. In rev-vdW-DF2, 29 differences between them of over 0.2 eV (0.87 on average) were 58% off, and 86% had the right sign. So rev-vdW-DF2 missed our pass mark (0.2 eV and 25%, with differences under 50% off and 85% right in sign). RPBE met it. Trends between faces are barely tested. No measured case had a halogen, a precursor or a large ligand, or was on Mo or a silicide.", "A random 162 steps were searched again on PET-MAD alone, about three times as hard and from another seed. In rev-vdW-DF2 its top was over 0.1 eV lower (about 14% of a typical barrier) in 24, and that much higher in 11. Only 10 of the lower ones were converged saddles that lead to the products, and those were at most 0.5 eV lower.", "As a test of the program alone, VASP made r²SCAN+rVV10 single points on the same structures for 1099 steps of smaller fragments without spin. Its barriers differed from our DFT code's by a mean 0.004 eV (0.6% of their mean size), and by at most 0.03."], "outcome": "The top is a saddle that was converged on DFT's forces, with a negative curvature along its mode. DFT relaxations from its two sides gave the structures before and after it. Those could stop at 0.05 eV/Å, so either may be a shelf and no true minimum.", "top_above_the_reactants_eV": {"rev-vdW-DF2": 1.02, "r²SCAN+rVV10": 1.09, "optB88-vdW": 1.13, "RPBE": 1.12, "range": "0.11 eV, 10% of their mean size (0.11 eV without RPBE)"}, "rates": {"about": "By transition-state theory, at kT/h over the highest in free energy of the top and the two sides, with no tunnelling, diffusion or count of equivalent paths. Where two fragments meet, a constant is per site, and is to be multiplied by both coverages. The adsorbate's atoms vibrate harmonically on a rigid slab, with imaginary modes and those under 50 cm⁻¹ raised to that, which understates the entropy of what is loosely bound.", "°C": [200, 300, 400], "forward": {"rev-vdW-DF2_zero_point_change_to_the_top_eV": -0.13, "rev-vdW-DF2_prefactor_over_the_top_at_300_°C_per_s": "3.3e+12", "log10_rate_constant_per_s": {"rev-vdW-DF2": [3.0, 4.7, 5.9], "r²SCAN+rVV10": [2.2, 4.1, 5.4], "optB88-vdW": [1.8, 3.7, 5.1], "RPBE": [1.8, 3.8, 5.1], "range": [1.2, 1.0, 0.8], "range_without_RPBE": [1.2, 1.0, 0.8]}}, "backward": {"rev-vdW-DF2_zero_point_change_to_the_top_eV": -0.14, "rev-vdW-DF2_prefactor_over_the_top_at_300_°C_per_s": "1.3e+12", "log10_rate_constant_per_s": {"rev-vdW-DF2": [9.4, 9.9, 10.2], "r²SCAN+rVV10": [7.9, 8.6, 9.1], "optB88-vdW": [9.6, 10.1, 10.4], "RPBE": [8.2, 8.9, 9.4], "range": [1.7, 1.5, 1.3], "range_without_RPBE": [1.7, 1.5, 1.3]}}}, "in_rev-vdW-DF2": {"apart": {"Si2H6*": "Si to 1 Mo and 1 Si (×2); H to 1 Mo (×2)", "F*": "F to 1 Mo", "HF*": "F to 1 Mo", "SiH3SiH2*": "Si to 1 Mo and 2 Si; H to 1 Mo (×2); Si to 1 Mo and 1 Si"}, "along_the_path": {"before": {"eV_against_the_top_on_the_structures_mesh": -0.88, "parting_Si1–H4_Å": 1.5, "forming_H4–F9_Å": 2.89, "bonded": "Si to 1 Mo and 1 Si (×2); H to 1 Mo (×2); F to 1 Mo"}, "top": {"eV_against_the_top_on_the_structures_mesh": 0.0, "parting_Si1–H4_Å": 1.8, "forming_H4–F9_Å": 1.23, "bonded": "Si to 1 Mo and 2 Si; H to 1 Mo (×2); Si to 1 Mo and 1 Si; F to 1 Mo"}, "after": {"eV_against_the_top_on_the_structures_mesh": -0.12, "parting_Si1–H4_Å": 2.25, "forming_H4–F9_Å": 0.99, "bonded": "Si to 1 Mo and 2 Si; H to 1 Mo (×2); Si to 1 Mo and 1 Si; F to 1 Mo"}}, "at_the_top": {"bonds_to_the_slab_Å": {"Si1–Si(s)": [2.44, 2.61], "Si1–Mo(s)": [2.56], "H3–Mo(s)": [1.77], "Si5–Si(s)": [2.45], "Si5–Mo(s)": [2.59], "H7–Mo(s)": [1.81], "F9–Mo(s)": [2.17]}, "own_bonds_Å": {"Si1–H2": 1.51, "Si1–H3": 1.88, "Si1–H4": 1.8, "Si1–Si5": 2.68, "Si5–H6": 1.51, "Si5–H7": 1.78, "Si5–H8": 1.49, "H4–F9": 1.23}, "bader_charge_e": -0.87, "bader_charges_e": {"Si1": 0.79, "H2": -0.62, "H3": -0.36, "H4": 0.21, "Si5": 1.51, "H6": -0.63, "H7": -0.46, "H8": -0.63, "F9": -0.68}, "work_function_eV": {"clean": 4.45, "with_it": 4.72}, "d_band_centre_of_the_bonded_atoms_when_clean_eV": -0.11, "largest_move_of_a_slab_atom_Å": 0.21, "wavenumbers_cm-1": "944i 116 128 141 181 232 256 283 333 345 387 422 446 485 505 616 688 717 755 856 897 992 1546 1698 2030 2040 2138", "structure_Å": "Si1 0.00 0.00 2.05; H2 -0.60 0.11 3.43; H3 -1.71 -0.68 1.66; H4 1.58 0.88 2.13; Si5 1.60 -2.15 2.11; H6 0.39 -2.66 2.86; H7 2.32 -3.72 1.74; H8 2.66 -1.72 3.07; F9 2.79 1.09 2.10; Si(s) 0.36 1.55 0.20; Si(s) 1.25 -0.99 -0.02; Mo(s) -1.34 -0.55 -0.06; Mo(s) 2.09 -3.48 -0.05; Mo(s) 2.98 0.97 -0.06"}}, "run_times": ["a search for a fragment's poses with the learned potential PET-MAD (92 atoms): 414 s on 16 vCPUs (AMD EPYC).", "a search for a step's saddles with the learned potential PET-MAD (93 atoms): 2,656 s on 16 vCPUs (Intel Xeon).", "rev-vdW-DF2 search for a saddle and its ends in our DFT code, with the learned potential PET-MAD choosing the steps, 2 runs (93 atoms): 432 to 704 s each on 16 vCPUs (AMD EPYC).", "rev-vdW-DF2 relaxation of a slab in our DFT code (84 atoms): 23 s on 16 vCPUs (AMD EPYC).", "rev-vdW-DF2 single point on a slab in our DFT code, with a search for lower electronic states, 3 runs (84 to 93 atoms): 35 to 504 s each on 16 vCPUs (AMD EPYC, Intel Xeon).", "r²SCAN+rVV10 single point on a slab in our DFT code, with a search for lower electronic states, 2 runs (84 to 93 atoms): 184 to 251 s each on 16 vCPUs (Intel Xeon).", "optB88-vdW single point on a slab in our DFT code, with a search for lower electronic states, 2 runs (84 to 93 atoms): 37 to 63 s each on 16 vCPUs (AMD EPYC, Intel Xeon).", "RPBE single point on a slab in our DFT code, with a search for lower electronic states, 2 runs (84 to 93 atoms): 52 to 101 s each on 16 vCPUs (Intel Xeon).", "searches for saddles and their ends with a learned potential, and not DFT (93 atoms): 13 s on one shared H100.", "rev-vdW-DF2 force constants of an adsorbate by finite differences in our DFT code, 2 runs (93 atoms): 353 to 670 s each on 16 vCPUs (AMD EPYC, Intel Xeon)."]}